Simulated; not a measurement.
{"formula": "Sn2OF2", "space_group": "P4_2/nmc", "property": "band gap", "method": {"name": "HSE06, without phonons or spin–orbit coupling, but for the values that name the coupling", "program": "dft", "known_error": "In our tests on 31 oxides and halides of Zn, Cd, Ga, In, Ge, Sn or Sb, HSE06's gap was nearly always narrower than the measured one, by 0.55 eV on average."}, "notes": ["The change that spin–orbit coupling makes to the gap is from HSE06 made self-consistent with it."], "caution": "The crystal's structure or ground state is in some doubt; see the notes after the results.", "structure": {"origin_choice": 2, "cell": {"a": 7.864, "c": 5.582}, "sites": [["Sn", "8g", 0.25, 0.0216, 0.0553], ["O", "4d", 0.25, 0.25, 0.3579], ["F", "8f", 0.5527, 0.4473, 0.25]], "relaxed_in": "r²SCAN", "starting_structure": "a calculated one from the Open Quantum Materials Database"}, "values": {"band_gap_eV": 3.08, "gap_type": "indirect", "valence_top_at": "M", "conduction_bottom_at": "Γ", "least_direct_gap_eV": 3.24, "least_direct_gap_at": "Γ", "band_gap_with_spin_orbit_eV": 3.06, "least_direct_gap_with_spin_orbit_eV": 3.23}, "ground_state": {"method": "r²SCAN", "program": "dft", "energy_above_hull_meV_per_atom": 86, "band_gap_eV": 2.61, "band_gap_with_spin_orbit_eV": 2.59, "magnetic_order": "none"}, "notes_on_the_results": {"notes": ["The remaining notes are on the crystal's structure and ground state.", "Another structure of this formula, a measured one (COD 2106752) in space group C2/m, lies 78 meV per atom below the crystal."]}, "run_times": {"this_property": ["HSE06 single point with band energies, 2 runs (20 atoms): 20 s (3×3×3 k-mesh, bands at 2 k-points) and 24 s (36 k-points, bands at 3 k-points) on 16 vCPUs (AMD EPYC).", "HSE06+SOC single point with band energies (20 atoms, 3×3×3 k-mesh, bands at 2 k-points): 88 s on 32 vCPUs (AMD EPYC).", "Together these used 59 vCPU-minutes."]}}